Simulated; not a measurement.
{"formula": "Zn2Ga2O5", "space_group": "R3m", "property": "spontaneous polarisation and its reversal", "method": {"name": "r²SCAN, by the Berry phase along a path from a relaxed non-polar structure, at 0 K", "program": "The DFT code, with our own scripts for that structure, the path, the branch and the barrier", "known_error": "In our tests on 22 ferroelectric phases, the polarisation at 0 K was typically 28% from the one measured at finite temperature and usually too high, by half or more in all five with barriers under 5 meV per atom. At worst it was 6.6 times the measured one in SrBi₂Ta₂O₉ and 3.5 times in Sn₂P₂S₆, or 1.9 and 2.3 times other published values, which we took up only after seeing those misses. No measurement tests the barrier or the field."}, "notes": ["The polarisation by this route is the change from the reference, a non-polar structure halfway to the reversed crystal, on the one branch that the Berry phase follows over 7 points of a path from there to the crystal, which are interpolated and not relaxed. It is the charge that this route carries, and one that moves other atoms, or turns whole molecules, can give another size or the opposite sign.", "The reference was relaxed with its symmetry held, and is given with its own axes, origin and order of sites.", "The remaining notes are on the crystal's structure and ground state.", "The gap of an oxide of Zn, Cd, In or tetravalent Sn in r²SCAN is often half the real one."], "caution": "Some of these results are doubtful; see the notes after them.", "structure": {"cell": {"a": 3.176, "c": 33.635}, "sites": [["Zn", "3a", 0, 0, 0], ["Zn", "3a", 0, 0, 0.1598], ["Ga", "3a", 0, 0, 0.4133], ["Ga", "3a", 0, 0, 0.5798], ["O", "3a", 0, 0, 0.08], ["O", "3a", 0, 0, 0.2183], ["O", "3a", 0, 0, 0.3538], ["O", "3a", 0, 0, 0.4728], ["O", "3a", 0, 0, 0.9415]], "relaxed_in": "r²SCAN", "starting_structure": "a calculated one from the Alexandria database"}, "values": {"spontaneous_polarisation_μC_per_cm2": null, "switching_barrier_upper_bound_meV_per_atom": 133, "polar_well_depth_upper_bound_meV_per_atom": 122, "ideal_switching_field_upper_bound_MV_per_cm": null, "polarisation_by_this_route_μC_per_cm2": 0.5, "its_components_along_the_axes_μC_per_cm2": {"c": -0.5}, "quanta_between_branches_μC_per_cm2": {"c": 550}, "shifts_along_the_polarisation_Å": {"Zn1": 0.07, "Zn2": -0.07, "Ga1": 0.0, "Ga2": 0.0, "O1": 0.0, "O2": -0.04, "O3": 0.01, "O4": -0.01, "O5": 0.04}, "reference_band_gap_eV": 1.93, "reference_energy_above_the_crystal_meV_per_atom": 122, "reference_structure": {"space_group": "C2/m", "cell": {"a": 4.907, "b": 3.589, "c": 11.238, "beta": 102.08}, "sites": [["Zn", "4i", 0.2875, 0, 0.7667], ["Ga", "2a", 0, 0, 0], ["Ga", "2d", 0, 0.5, 0.5], ["O", "2b", 0, 0.5, 0], ["O", "4i", 0.0723, 0, 0.1776], ["O", "4i", 0.2209, 0, 0.5884]]}}, "ground_state": {"method": "r²SCAN", "program": "dft", "energy_above_hull_meV_per_atom": 89, "magnetic_order": "none"}, "notes_on_the_results": {"notes": ["The polarisation is given as this route's and not as the crystal's, since the route carries so little charge for its barrier that a field is unlikely to drive it.", "The shifts of the crystal's sites run from the reference to the crystal, and are measured from the mean of the O atoms. The largest shift in any direction is 0.80 Å, of O.", "The path has a hump, 64% of the way from the crystal to the reference. It may be far smaller or absent on a better path, and another route could be easier. Without the hump, the barrier would be the reference's own height.", "No switching field is given, since that needs a clear barrier, and a polarisation that is sizeable and grows steadily all along the path.", "The path has a gap at every point that was calculated.", "Another reference, in space group C2/m, lies 191 meV per atom above the crystal. Its unrelaxed path's barrier is 297 meV per atom. By that route the polarisation would be 91.2 μC/cm² along +c, since other atoms end in other places, and so more or less charge is carried across the crystal.", "The search went on to far references, which take a large shear, or a shift of over 1.2 Å for some atom or 0.56 Å as a root mean square. Their paths' values are printed only for comparison, since a real crystal may well not switch by so long a route.", "A far one, in space group C2/m, lies 192 meV per atom above the crystal. Its unrelaxed path's barrier is 222 meV per atom, and it carries 92.2 μC/cm²."]}, "run_times": {"this_property": ["r²SCAN relaxation, 4 runs (9 atoms): from 6 s (98 k-points, 2 steps) to 19 s (98 k-points, 12 steps) on 4 vCPUs (AMD EPYC), summing to 54 s.", "r²SCAN relaxation, 4 runs (9 atoms): from 6 s (432 k-points, 2 steps) to 16 s (200 k-points, 6 steps) on 16 vCPUs (AMD EPYC), summing to 39 s.", "r²SCAN single point (9 atoms, 432 k-points): 10 s on 4 vCPUs (AMD EPYC).", "r²SCAN single point with band energies, 7 runs (9 atoms): from 6 s (98 k-points, bands at 15 k-points) to 11 s (240 k-points, bands at 27 k-points) on 4 vCPUs (AMD EPYC), summing to 62 s.", "r²SCAN single point with band energies, 2 runs (9 atoms, 240 k-points): 10 s (bands at 342 k-points) and 11 s (bands at 341 k-points) on 16 vCPUs (AMD EPYC).", "r²SCAN single point with Berry-phase polarisation, 23 runs (9 atoms, 10×10×10 k-mesh): 19 s to 2.0 min each on 16 vCPUs, summing to 18 min.", "r²SCAN single point with Berry-phase polarisation (9 atoms, 10×10×10 k-mesh): 53 s on 4 vCPUs (AMD EPYC).", "Together these used 5.2 vCPU-hours."]}}